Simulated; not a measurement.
{"formula": "MgPd6Pt5", "space_group": "Cmmm", "property": "Bader charges", "method": {"name": "r²SCAN, with Bader's analysis of the density", "program": "our DFT code", "known_error": "In our tests on over 100 crystals, our DFT code's and VASP's mean charges of an element differed by 0.01 e in the median, and by about 0.3 e at most, in perchlorates, where our DFT code's match a calculation with all the electrons."}, "notes": ["Sites are numbered by element in the order of the structure's list, and are given only where an element's atoms differ by 0.05 e or more.", "A Bader charge is not an oxidation state: in a salt it's usually smaller, and in an alloy it also counts how the atoms share the space.", "Our own script averages the atoms' charges, and gives any maximum of the density on a bond between two like atoms of a non-metal or metalloid to those atoms.", "Electrons between the atoms, as in an electride, count as an atom's unless the density has a maximum there.", "The values leave out spin–orbit coupling."], "values": {"mean_charges_e": {"Mg": 1.64, "Pd": -0.04, "Pt": -0.28}, "charges_of_unlike_sites_e": {"Pd1": -0.11, "Pd2": -0.01, "Pt1": -0.14, "Pt2": -0.46, "Pt3": -0.17}, "mean_basin_volumes_Å3": {"Mg": 5.1, "Pd": 15.0, "Pt": 17.2}}, "structure": {"cell": {"a": 3.943, "b": 11.771, "c": 7.793}, "sites": [["Mg", "2a", 0, 0, 0], ["Pd", "4l", 0, 0.5, 0.2455], ["Pd", "8n", 0, 0.1672, 0.2469], ["Pt", "2d", 0, 0, 0.5], ["Pt", "4i", 0, 0.3355, 0], ["Pt", "4j", 0, 0.3363, 0.5]], "relaxed_in": "r²SCAN", "starting_structure": "a calculated one from the Alexandria database"}, "ground_state": {"method": "r²SCAN", "program": "our DFT code", "energy_above_hull_meV_per_atom": 31, "magnetic_order": "none"}, "run_times": {"this_property": ["Our DFT code, r²SCAN single point with Bader charges (12 atoms, 540 k-points): 19 s on 16 vCPUs (Intel Xeon)."]}}